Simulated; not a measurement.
{"formula": "CoGaAl", "space_group": "Pnma", "property": "optical response and colour of a metal", "method": {"name": "r²SCAN", "program": "dft", "known_error": "In our tests on 21 metals, its reflectance near 633 nm missed the measured one by 4 percentage points in the median, but by 19 to 28 in copper, TiN and AuAl₂, and in an earlier test by 38 in VN."}, "notes": ["The spectrum is that of independent particles, without local fields or spin–orbit coupling. The free electrons' damping isn't calculated, but taken as 0.1 eV. The transitions between bands are smeared by 0.1 eV, and their lifetimes, which would smooth peaks and dips, are left out.", "A reflectance is a flat surface's at normal incidence, and the colour is that of its mirror reflection in daylight. They and ε are means over polarisations. The film is free-standing and has that mean ε, and the sunlight is AM1.5G. The sphere is far smaller than the wavelength, and a value for a range is a mean over photon energy. The dip is the lowest clear local minimum from 390 to 750 nm, and its place is only rough.", "The lowest plasmon is taken as the first energy at which ε₁ rises through zero with an ε₂ under 2, or under 5 if that zero is sharp. The strongest peak of energy loss can lie far higher. Over 8 eV ε₁ often grazes zero, so the plasmon can be many eV wide, and another zero could have counted. Its energy hasn't been tested against measurement.", "The remaining notes are on the crystal's structure and ground state.", "r²SCAN puts the magnetic metals Cr, Fe and Co too low in energy beside many of their compounds, so one that has been made can seem unstable, most of all where that element is among its competing phases."], "values": {"unscreened_plasma_energy_of_free_electrons_eV": 3.64, "least_unscreened_plasma_energy_over_polarisations_eV": 2.87, "polarisation_of_plasmon_and_onset": "along b", "lowest_plasmon_eV": 16.98, "interband_onset_eV": null, "reflectance_percent": {"450 nm": 35, "550 nm": 39, "633 nm": 49, "650 nm": 50}, "permittivity_at_633_nm": {"ε1": 1.2, "ε2": 13}, "dip_in_reflectance": {"wavelength_nm": 490, "reflectance_percent": 34}, "interband_ε2": {"0.5 eV": 39, "0.75 eV": 28, "1 eV": 27, "1.25 eV": 25, "1.5 eV": 19, "2 eV": 12, "3 eV": 12, "5 eV": 12}, "colour_CIELAB": {"L*": 70, "a*": 7, "b*": 7, "C*": 10}, "sunlight_absorbed_by_an_opaque_piece_percent": 50, "daylight_through_a_10_nm_film_percent": 40, "width_of_hyperbolic_range_eV": 0.0, "absorption_of_a_small_sphere_in_water_um2_per_um3": {"400 to 700 nm": 15, "700 to 1350 nm": 6.6}, "mean_interband_ε2_from_800_to_2500_nm": 27}, "structure": {"cell": {"a": 7.764, "b": 4.02, "c": 5.644}, "sites": [["Co", "4c", 0.1134, 0.25, 0.0012], ["Ga", "4c", 0.3608, 0.25, 0.2532], ["Al", "4c", 0.3571, 0.25, 0.7427]], "relaxed_in": "r²SCAN", "starting_structure": "a calculated one from the Alexandria database"}, "ground_state": {"method": "r²SCAN", "program": "dft", "energy_above_hull_meV_per_atom": 95, "magnetic_order": "none"}, "notes_on_the_results": {"notes": ["The free electrons' plasma energy is 3.64 eV (3.1 along a, 4.7 along b and 2.9 along c). The plasmon is given for light polarised along b, where the crystal conducts best. That polarisation's ε₁ first rises through zero at 2.16 eV, but with an ε₂ of 9.7 that is too damped to count as a plasmon. The lowest zero that is sharp, or has little loss, is the plasmon at 16.98 eV.", "Up to 8 eV, the mean ε₂ of the transitions between bands has local peaks of 42 at 0.6 eV and 16 at 3.5 eV. For light polarised along b, the ε₂ of the transitions between bands is already over 1 at 0.3 eV, the lowest energy that is looked at, so no onset is given. A clear window, in which it stays under 1 just above the plasmon, is looked for only where the plasmon lies under 5 eV.", "At 633 nm, by axis, ε is 9.5 + 15i along a, −1.2 + 13i along b and −4.7 + 11i along c. Depending on the polarisation, it reflects 43% along a, 48% along b and 55% along c, a contrast of 11 points by the unrounded values.", "Between 0.5 and 5 eV, a small sphere of it in water absorbs with its most prominent peak at 2.25 eV, where its cross-section for each volume is 19 μm² per μm³ and ε is 0.03 + 8.4i for the polarisation that absorbs most. By 5 eV that cross-section has risen further, to 45. The sphere's plasmon needs ε₁ near −3.5 and a small ε₂.", "From 0.37 eV to 2.24 eV, ε₁ is negative for one polarisation and positive for another, and that is the widest of several such stretches. But to count as hyperbolic it has to be larger in size than ε₂ in both, and no such range is 0.05 eV wide. Within that stretch it comes nearest at 0.84 eV, where ε is −12 + 22i along a, −14 + 22i along b and 20 + 39i along c."]}, "run_times": {"this_property": ["r²SCAN single point with independent-particle optics (12 atoms, 360 k-points, 75 empty bands): 27 min on 4 vCPUs (AMD EPYC)."]}}